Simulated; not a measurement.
{"material": "amorphous Si₅₄Al₄₆ oxynitride with 49% N", "family": "silicate glasses and oxynitrides", "design": {"base": "Al", "second": "Si", "second_percent": 54, "third": null, "third_percent": 0, "fourth": null, "fourth_percent": 0, "nitrogen": 49}, "nominal_atomic_percent": {"Al": 19.0, "N": 28.77, "O": 29.94, "Si": 22.3}, "method": "One cell of this glass, which learned potentials quenched from the melt and DFT then relaxed. One cell's values scatter about the glass's. Springs kept the hot anions from pairing. So fast a quench leaves more disorder than a real glass has, and the composition may really crystallise or unmix. VASP then calculated the cells in r²SCAN+rVV10 at one k-point, without spin. A cell counts as relaxed if no force is over 0.15 eV/Å. A learned potential proposes how the ions follow a strain or a field, and directions in which it slides are pinned. That can leave one cell's modulus a fifth too high. The moduli are Voigt's averages, an upper bound. Neighbours are counted within 1.32 times the cation's usual distance to its three nearest anions, and their means are over the cations. The mean bond length averages each kind of bond's median. The formation energy is from the elements' crystals and molecules, whose runs had their own cutoff and k-meshes, with no correction. The electrons' responses are plain r²SCAN's. The spectrum is of independent electrons on a finer mesh, with the empty bands raised by HSE06's shift. Tauc's line is fitted where α is 30,000 to 200,000 per cm, and no gap is given where it ends well below the cells' lowest transitions. The index is at 633 nm, from ε∞ in a finite field, with that spectrum's dispersion.", "check_against_measurements": {"summary": "Against measurements on dense films and bulk glasses of oxides and oxynitrides, this method's mean error, and its root-mean-square error in a change, were: density 1% low and 5% (45 cases); Young's modulus 18% low and 21% (29 cases); index 1% high and 3% (34 cases); dielectric constant κ 3% low and 37% (76 cases); Tauc gap 13% low and 23% (31 cases, and 1 with no value). Over amorphous materials of all sorts, they were 1% high and 2% for 50 bond lengths, and 1% high and 13% for 53 coordination numbers. No formation energy or thermal conductivity was compared.", "properties": {"density": {"bar": "met", "least_change_taken_as_resolved": "12%"}, "Young's modulus": {"bar": "missed, with an error in a change of 21% (23% among films), against a bar of 11% and 64% for predicting no change", "least_change_taken_as_resolved": "26%"}, "refractive index": {"bar": "missed, with an error in a change of 4.1% among films, against a bar of 3.5% and 19% for predicting no change", "least_change_taken_as_resolved": "7%"}, "dielectric constant κ": {"bar": "missed, with an error in a change of 37% (45% among films), against a bar of 15% and 90% for predicting no change", "least_change_taken_as_resolved": "57%"}, "Tauc gap": {"bar": "missed, with an error in a change of 23%, against a bar of 9% and 39% for predicting no change", "least_change_taken_as_resolved": "26%"}, "mean bond length": {"bar": "missed, with an error in a change of 2.7% among films, against a bar of 2% and 22% for predicting no change", "least_change_taken_as_resolved": "4%"}, "mean coordination number": {"bar": "missed, with an error in a change of 13% (15% among films), against a bar of 10% and 69% for predicting no change", "least_change_taken_as_resolved": "17%"}}}, "atoms_in_the_cell": {"Al": 19, "N": 29, "O": 31, "Si": 23}, "density_g_per_cm3": 3.089, "youngs_modulus_gpa": 204.498, "mean_coordination": 4.214, "mean_bond_length_angstrom": 1.77, "formation_energy_ev_per_atom": -2.144, "static_dielectric_constant": 8.657, "refractive_index": 1.848, "tauc_gap_ev": 5.241, "bulk_modulus_gpa": 146.428, "shear_modulus_gpa": 80.687, "electronic_dielectric_constant": 3.343, "hse06_gap_between_levels_at_gamma_ev": 4.3, "failures": [], "structure_from_the_learned_potential": {"cubic_cell_side_angstrom": 10.346, "positions_angstrom": {"Al": [[8.629, 1.878, 8.116], [7.37, 7.449, 6.896], [10.042, 6.301, 5.746], [6.932, 5.048, 5.952], [0.233, 5.687, 8.73], [0.254, 1.095, 3.384], [4.061, 6.692, 6.289], [4.866, 9.978, 8.472], [1.61, 3.44, 2.367], [1.769, 4.743, 5.244], [0.259, 6.566, 3.116], [1.392, 8.311, 7.344], [2.78, 6.925, 9.3], [9.748, 4.721, 1.183], [9.09, 9.572, 8.739], [8.029, 7.073, 9.911], [6.874, 2.655, 4.601], [5.585, 5.681, 8.595], [2.091, 3.668, 9.953]], "N": [[9.223, 8.939, 0.214], [0.692, 3.138, 0.691], [5.447, 9.218, 10.041], [5.734, 3.193, 0.693], [5.406, 9.737, 6.785], [4.072, 1.915, 6.684], [3.448, 4.821, 5.996], [8.365, 3.67, 0.65], [1.104, 7.487, 1.734], [7.28, 2.948, 8.594], [4.78, 3.996, 8.417], [7.141, 0.79, 1.103], [9.683, 0.897, 1.838], [9.719, 6.252, 10.292], [0.033, 9.555, 7.456], [9.533, 1.853, 6.566], [7.25, 5.608, 9.151], [5.813, 6.378, 6.846], [5.572, 3.772, 5.383], [6.557, 1.081, 5.355], [8.234, 8.968, 2.866], [10.079, 10.297, 4.693], [4.025, 0.635, 1.258], [4.694, 5.041, 3.021], [4.034, 7.467, 4.617], [6.863, 7.317, 1.001], [3.106, 0.08, 8.649], [4.271, 7.556, 1.926], [3.998, 0.182, 4.353]], "O": [[1.662, 1.132, 6.401], [2.251, 2.643, 8.574], [1.19, 6.238, 4.631], [7.79, 0.257, 7.845], [9.593, 4.221, 8.566], [7.209, 2.851, 2.956], [1.187, 7.824, 9.326], [2.521, 3.807, 3.961], [8.097, 3.731, 5.359], [10.272, 2.699, 4.057], [9.547, 1.171, 9.452], [6.506, 6.925, 3.626], [4.55, 6.677, 9.757], [2.16, 8.9, 5.812], [0.44, 6.694, 7.259], [5.388, 1.252, 9.351], [8.881, 6.26, 2.517], [2.417, 9.163, 3.111], [2.869, 8.771, 0.346], [1.981, 1.581, 2.867], [7.816, 8.929, 5.736], [0.595, 4.902, 2.487], [9.688, 7.597, 4.535], [8.301, 6.153, 6.136], [8.007, 8.091, 8.391], [0.18, 4.421, 5.94], [3.062, 7.36, 7.625], [1.936, 5.33, 9.337], [3.117, 3.801, 1.154], [1.411, 0.593, 0.306], [4.439, 2.564, 3.098]], "Si": [[4.142, 4.144, 4.372], [5.6, 0.377, 0.491], [7.64, 7.33, 2.49], [8.549, 10.028, 1.496], [4.888, 6.767, 3.313], [4.613, 3.745, 1.832], [5.754, 2.885, 9.298], [2.669, 1.412, 7.635], [0.093, 1.555, 0.444], [0.165, 0.439, 6.321], [7.289, 2.6, 1.386], [5.307, 7.739, 0.539], [8.137, 4.218, 9.359], [8.997, 9.051, 4.415], [2.641, 8.166, 1.855], [4.455, 3.583, 6.802], [3.566, 1.072, 2.9], [7.021, 10.238, 6.445], [4.896, 0.709, 5.719], [0.169, 7.738, 0.324], [3.157, 8.967, 4.578], [2.847, 0.033, 10.337], [9.639, 3.11, 5.491]]}}, "structure_relaxed_by_dft": {"cubic_cell_side_angstrom": 10.347, "positions_angstrom": {"Al": [[8.633, 1.877, 8.129], [7.367, 7.445, 6.901], [10.04, 6.301, 5.748], [6.928, 5.051, 5.942], [0.242, 5.681, 8.727], [0.255, 1.099, 3.391], [4.055, 6.697, 6.287], [4.868, 9.987, 8.473], [1.618, 3.445, 2.367], [1.768, 4.736, 5.248], [0.258, 6.567, 3.117], [1.39, 8.308, 7.349], [2.785, 6.943, 9.309], [9.753, 4.724, 1.183], [9.091, 9.575, 8.741], [8.037, 7.076, 9.908], [6.884, 2.656, 4.603], [5.587, 5.684, 8.588], [2.095, 3.675, 9.957]], "N": [[9.213, 8.935, 0.215], [0.694, 3.139, 0.695], [5.446, 9.224, 10.045], [5.735, 3.186, 0.695], [5.408, 9.737, 6.783], [4.078, 1.913, 6.693], [3.451, 4.822, 5.992], [8.366, 3.678, 0.648], [1.102, 7.496, 1.733], [7.277, 2.947, 8.595], [4.782, 4.002, 8.419], [7.143, 0.793, 1.104], [9.686, 0.897, 1.841], [9.724, 6.248, 10.288], [0.046, 9.562, 7.469], [9.532, 1.849, 6.576], [7.254, 5.615, 9.145], [5.811, 6.376, 6.841], [5.571, 3.769, 5.38], [6.56, 1.082, 5.352], [8.231, 8.969, 2.863], [10.072, 10.3, 4.699], [4.019, 0.627, 1.26], [4.699, 5.039, 3.024], [4.027, 7.465, 4.61], [6.863, 7.305, 0.995], [3.1, 0.075, 8.645], [4.272, 7.554, 1.922], [3.998, 0.181, 4.352]], "O": [[1.664, 1.138, 6.4], [2.248, 2.648, 8.579], [1.183, 6.228, 4.63], [7.794, 0.258, 7.847], [9.596, 4.219, 8.564], [7.211, 2.852, 2.959], [1.183, 7.829, 9.325], [2.52, 3.804, 3.961], [8.099, 3.735, 5.367], [10.268, 2.697, 4.068], [9.54, 1.166, 9.467], [6.509, 6.928, 3.626], [4.559, 6.685, 9.747], [2.157, 8.901, 5.816], [0.437, 6.696, 7.264], [5.387, 1.252, 9.35], [8.888, 6.267, 2.503], [2.427, 9.177, 3.104], [2.875, 8.758, 0.337], [1.976, 1.582, 2.868], [7.821, 8.927, 5.74], [0.601, 4.906, 2.483], [9.685, 7.594, 4.531], [8.299, 6.158, 6.129], [8.014, 8.091, 8.389], [0.181, 4.422, 5.953], [3.058, 7.357, 7.623], [1.943, 5.339, 9.347], [3.12, 3.8, 1.151], [1.408, 0.58, 0.311], [4.437, 2.559, 3.093]], "Si": [[4.144, 4.134, 4.371], [5.6, 0.381, 0.496], [7.639, 7.333, 2.486], [8.546, 10.034, 1.495], [4.889, 6.765, 3.31], [4.619, 3.75, 1.833], [5.752, 2.888, 9.301], [2.672, 1.412, 7.64], [0.098, 1.554, 0.452], [0.165, 0.436, 6.327], [7.299, 2.603, 1.387], [5.309, 7.741, 0.536], [8.134, 4.222, 9.354], [8.995, 9.052, 4.413], [2.642, 8.164, 1.856], [4.452, 3.582, 6.805], [3.561, 1.063, 2.9], [7.022, 10.244, 6.445], [4.898, 0.71, 5.718], [0.167, 7.739, 0.322], [3.159, 8.966, 4.581], [2.844, 0.026, 10.333], [9.641, 3.11, 5.507]]}}, "run_times": ["melt and quench on the learned potential PET-MAD-S 1.6 (with VASP's single points, to correct its pressure), 6 runs (97 to 104 atoms): 8,206 to 9,692 s each on 4 vCPUs (AMD EPYC).", "r²SCAN+rVV10 relaxation in VASP, 6 runs (97 to 104 atoms): 174 to 336 s each on 16 vCPUs (AMD EPYC, Intel Xeon).", "r²SCAN response to a field in VASP, 4 runs (97 to 104 atoms): 716 to 1,179 s each on 16 vCPUs (AMD EPYC).", "r²SCAN+rVV10 force constants in VASP, 4 runs (97 to 104 atoms): 607 to 1,622 s each on 16 vCPUs (AMD EPYC).", "r²SCAN+rVV10 elastic constants in VASP, 6 runs (97 to 104 atoms): 460 to 1,070 s each on 16 vCPUs (AMD EPYC, Intel Xeon).", "HSE06 levels in VASP, 4 runs (97 to 104 atoms): 107 to 143 s each on 16 vCPUs (AMD EPYC, Intel Xeon).", "r²SCAN optical spectrum in VASP, 4 runs (97 to 104 atoms): 403 to 998 s each on 16 vCPUs (AMD EPYC)."]}